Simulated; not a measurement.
{"molecule": "TaF5(NMe3)", "what": "The cross section and rate for the ionisation of pentafluoro(trimethylamine)tantalum by electrons, with its polarisability, in the gas", "formula": "C3H9F5NTa", "ligands": {"NMe3": "trimethylamine"}, "about": "Each species is calculated as one molecule in vacuum, in its lowest form found. Molecules are chosen to fill series, and some have never been made.", "series": ["The ions of TaF5L (L neutral), in the gas"], "method": {"structure": "The lowest form found of the neutral, a singlet, from starts that the learned potential OrbMol-v2 proposed. It was relaxed in ωB97X-D3(BJ), in PySCF.", "cross_section": "The binary-encounter-Bethe (BEB) model of Kim and Rudd (Phys. Rev. A 50, 3954), a formula with no fitted constant, on the binding and kinetic energies of Hartree–Fock orbitals from PySCF 2.15.1. Those are in def2-TZVP. The level with the largest share (99%) of the orbital that ωB97X-D3(BJ)'s ion lacks is moved to ωB97M-V's vertical ionisation energy, as is any that lies above that, and the others keep Hartree–Fock's energies, which are often too deep. The rates depend strongly on those levels, so they're rougher than the peak. It's the total over all the ions that a collision gives, but leaves out excitation followed by autoionisation. Orbitals of like energies are listed together. Atoms beyond Ne have that basis uncontracted, and SBKJC core potentials, after Huo and Kim (Chem. Phys. Lett. 319, 576). Ionisation from those cores is left out.", "on_G₀W₀'s_levels": "The same sum, on ωB97X-D3(BJ)'s orbitals in that basis, with their binding energies from PySCF's G₀W₀ (density-fitted, by analytic continuation), and with no level moved. Each estimates a band of the photoelectron spectrum, without spin–orbit coupling, though beyond about 20 eV a real band often breaks up into satellites. Levels that DFT puts deeper than 40 eV only keep DFT's energies, and are marked so. A level's make-up is Löwdin's, in the free atoms' orbitals.", "dipole_and_polarisability": "ωB97M-V without its VV10 term, in PySCF, with all electrons in x2c-TZVPPall and diffuse functions. The polarisability is the electronic part alone, from the dipole in small static fields."}, "checks_against_measurements": ["On 1 measured peak cross section of a transition metal's compound, BEB on Hartree–Fock's levels is off by 0.30 Å² (2.0%), but that is too few to judge. BEB on G₀W₀'s levels is off by 9.7%.", "The rates, and the cross sections away from the peak, aren't checked.", "On 23 measured first photoelectron bands of transition metals' compounds (mostly closed shells), G₀W₀ is off by a mean of 0.25 eV (2.6%) and at most 0.7 eV, which passes the limit of 5% that was set beforehand. Their deeper levels aren't checked.", "On 16 measured polarisabilities (of hydrides, halides, three metallocenes and OsO4), ωB97M-V is off by a mean of 0.31 Å³ (3.6%), which passes the limit of 6% that was set beforehand, as do its trends. It had no case like this one, so this counts as unchecked."], "vertical_ionisation_energy_eV": {"ωB97M-V": 11.38, "PBE0-D3(BJ)": 11.14, "r²SCAN-D4": 10.89, "B2GP-PLYP-D3(BJ)": 11.4}, "Hartree–Fock_orbitals_[binding_eV,kinetic_eV,electrons]": [[13.0, 43.3, 2, "moved to the ionisation energy"], [14.9, 36.5, 4], [15.2, 31.4, 2], [15.9, 38.8, 2], [16.0, 34.4, 2], [16.5, 88.7, 2], [17.2, 80.8, 12], [17.7, 80.1, 4], [18.3, 47.0, 4], [18.7, 73.6, 2], [19.1, 64.4, 6], [19.6, 72.5, 2], [20.0, 47.9, 2], [20.0, 77.5, 2], [23.6, 38.7, 2], [27.1, 37.0, 4], [35.2, 46.7, 2], [41.5, 107.5, 4], [42.6, 104.5, 6], [54.0, 47.9, 6], [92.7, 36.3, 2], [307.1, 435.9, 6], [425.8, 602.0, 2], [715.2, 1013.4, 10]], "BEB_cross_section_Å²": {"12 eV": 0.0492, "15 eV": 0.311, "20 eV": 2.35, "30 eV": 7.85, "50 eV": 13.7, "70 eV": 15.9, "100 eV": 16.8, "200 eV": 14.9, "500 eV": 9.54, "1000 eV": 6.0}, "its_peak": {"eV": 103, "Å²": 16.8}, "BEB_rate_coefficient_for_Maxwellian_electrons_m³_per_s": {"kT = 2 eV": {"value": 6.8e-17, "with_the_methods'_highest_and_lowest_ionisation_energies": [6.7e-17, 8.2e-17]}, "kT = 3 eV": {"value": 9.1e-16, "with_the_methods'_highest_and_lowest_ionisation_energies": [9.1e-16, 1e-15]}, "kT = 5 eV": {"value": 9.5e-15, "with_the_methods'_highest_and_lowest_ionisation_energies": [9.5e-15, 9.9e-15]}, "kT = 10 eV": {"value": 7.4e-14, "with_the_methods'_highest_and_lowest_ionisation_energies": [7.4e-14, 7.5e-14]}}, "on_G₀W₀'s_levels": {"G₀W₀_levels_[binding_eV,kinetic_eV,electrons,make-up]": [[11.8, 47.2, 2, "50% N 2p, 21% H 1s"], [13.9, 46.8, 2, "42% C 2p, 25% H 1s"], [13.9, 59.8, 2, "43% F 2p, 30% C 2p"], [14.0, 78.9, 2, "78% F 2p"], [14.2, 42.0, 2, "47% C 2p, 30% H 1s"], [14.5, 72.1, 4, "70% F 2p"], [14.6, 80.6, 6, "85% F 2p"], [15.0, 68.3, 2, "67% F 2p"], [15.0, 76.2, 4, "84% F 2p"], [15.3, 60.9, 2, "58% F 2p, 25% C 2p"], [15.5, 51.5, 2, "42% F 2p, 34% C 2p"], [16.2, 67.7, 4, "70% F 2p"], [16.3, 74.6, 2, "78% F 2p"], [16.6, 65.4, 2, "71% F 2p, 21% Ta 5d"], [16.9, 78.2, 2, "82% F 2p"], [17.1, 64.4, 2, "55% F 2p"], [17.3, 36.2, 2, "42% C 2p, 20% H 1s"], [17.3, 49.6, 2, "33% F 2p, 29% C 2p"], [18.0, 33.7, 2, "38% C 2p, 24% N 2p"], [21.2, 39.6, 2, "35% H 1s, 24% C 2s"], [24.1, 38.1, 4, "46% C 2s, 29% H 1s"], [30.1, 47.5, 2, "44% N 2s, 24% C 2s"], [35.5, 109.8, 4, "95% F 2s"], [36.3, 105.6, 6, "86% F 2s"], [48.3, 46.9, 6, "94% Ta 5p", "DFT's"], [82.6, 36.6, 2, "98% Ta 5s", "DFT's"], [281.0, 435.5, 6, "99% C 1s", "DFT's"], [394.5, 601.5, 2, "100% N 1s", "DFT's"], [673.5, 1012.9, 10, "100% F 1s", "DFT's"]], "BEB_cross_section_Å²": {"12 eV": 0.0139, "15 eV": 0.466, "20 eV": 3.93, "30 eV": 10.3, "50 eV": 16.8, "70 eV": 19.2, "100 eV": 19.9, "200 eV": 17.4, "500 eV": 11.0, "1000 eV": 6.9}, "its_peak": {"eV": 98, "Å²": 19.9}, "BEB_rate_coefficient_for_Maxwellian_electrons_m³_per_s": {"kT = 2 eV": 9.8e-17, "kT = 3 eV": 1.4e-15, "kT = 5 eV": 1.4e-14, "kT = 10 eV": 9.8e-14}, "agreement": "Its first level, at 11.79 eV, is 4% above ωB97M-V's vertical ionisation energy without its spin–orbit shift. Its peak is 19% above that on Hartree–Fock's levels, and its rate at kT = 3 eV is 51% above theirs."}, "in_ωB97M-V": {"dipole_moment_D": 5.54, "mean_polarisability_Å³": 12.9}, "atoms_in_ωB97X-D3(BJ)_Å": "Ta 0.000 0.000 0.000; F -0.808 1.537 -0.754; F 0.938 1.117 1.203; F 1.350 -0.159 -1.273; F -1.242 -1.130 -0.875; F 0.511 -1.464 1.080; C -1.934 -0.957 2.359; N -1.802 0.243 1.500; C -3.070 0.420 0.747; C -1.602 1.434 2.358; H -2.808 -0.848 3.022; H -1.027 -1.083 2.962; H -2.062 -1.846 1.728; H -2.994 1.305 0.105; H -3.253 -0.462 0.123; H -3.904 0.550 1.457; H -2.479 1.574 3.012; H -1.471 2.321 1.726; H -0.703 1.303 2.972", "run_times": ["ωB97X-D3(BJ) relaxations of a neutral species, with its vibrations, and its single points in four functionals and with spin–orbit coupling, and its ions at that structure, its Hartree–Fock orbitals and its dipole in small fields, in PySCF (19 atoms): 1,487 s on 16 vCPUs (AMD EPYC).", "ωB97X-D3(BJ) single points of a neutral and its cation, with the neutral's Hartree–Fock orbitals and G0W0 levels, in PySCF (19 atoms): 156 s on 16 vCPUs (AMD EPYC)."]}